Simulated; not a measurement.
{"reaction": "[Ca(H₂O)₈]²⁺ + HO₂⁻ ⇌ [Ca(HO₂)(H₂O)₆]⁺ + 2 H₂O", "what": "Binding of HO₂⁻, to give Ca(II) with 1 × peroxide, at a net charge of +1", "ligand": {"name": "peroxide", "as_a_neutral_molecule": "H₂O₂", "SMILES_without_its_movable_protons,_and_with_its_donors_numbered": "[O-:1][O-:2]"}, "about": "An equilibrium in water at 25 °C and infinite dilution, of the sort that decides what wet etches, cleans and polishes dissolve and keep in solution. A complex here has one central atom, and is given in its lowest form found, with whatever number of bound waters that has. Ions and ligands are crossed to fill series, so many of these species would really precipitate, polymerise or react further, or form too slowly to be seen, and none of that is considered.", "series": ["Binding of HO₂⁻, to give M(II) with 1 × peroxide, at a net charge of +1", "Binding of L, with a charge of −1, to give Ca(II) with 1 × L, at a net charge of +1", "Binding of HO₂⁻, to give Ca(II) with n × peroxide, at a net charge of +2 − n"], "method": {"solvent": "There are two models of the water, both inside a continuum. The fuller one gives each solute 12 explicit outer waters, beyond any that are bound to its centre. The other has no outer waters. The continuum has no hydrogen bonds, and hydrates small or highly charged ions too weakly, so without outer waters a reaction that neutralises charge is often too favourable by many powers of ten.", "structures": "The learned potential OrbMol-v2, with a cheap continuum and corrections from DFT, searched the number of bound waters, the donors, the protons' places, the shape and the conformation. The lowest forms were then relaxed in B3LYP-D4 by PySCF, in C-PCM water with SMD's radii, with def2-SVP on H to F, def2-TZVP on heavier atoms (less the main groups' f functions), and diffuse functions on N, chalcogens and halogens. They were ranked by their free energy in ωB97M-V, the main method, less 8 kJ/mol for each bound water, which is our estimate of its gain from outer waters. The lowest was given outer waters, as were any close second and any likely form with one or two more bound waters, which may last only among outer ones. The lowest of those was then taken, by that method and the potential's vibrations, or by DFT's own where those were in doubt. It's used in every method. The model with no outer waters uses the form from which that cluster was begun, which needn't be its own lowest. Except under its clusters, a species is described below as it is with no outer waters.", "outer_waters": "The learned potential searched about 250 arrangements of the outer waters on that form, and B3LYP-D4 relaxed the whole of the likeliest cluster in which the solute keeps its protons and ligands. Its vibrations are from one-sided differences of DFT's forces, less the potential's estimate of their anharmonic error. A solute X has the chemical potential of X(H₂O)₁₂, less that of (H₂O)₁₂ at a twelfth of the liquid's concentration. One minimum so stands for the liquid's many arrangements. Bound waters may come off as it relaxes, which leaves more than 12 outer ones, and those further ones are subtracted at water's own chemical potential. The solute's conformation isn't searched again among the waters, so it may keep an inner hydrogen bond that they would really open. A free ligand, or an ion with only water's ligands, usually has the mean of two or three independent searches. Any CCSD(T) value with outer waters is ωB97M-V's, plus what CCSD(T) changes in the reaction without them, in which each proton is for this counted as H₃O⁺ less H₂O. There is none if a species has another form among the waters.", "free_energies": "All methods share the terms for nuclear motion: a rigid rotor with B3LYP-D4's unscaled harmonic vibrations, from differences of its forces, with Grimme's free-rotor entropy for modes under about 100 cm⁻¹. Small imaginary wavenumbers, which waters' nearly free turns often give, count as real. The terms include the spin's multiplicity and the symmetry number, which for a complex and its clusters is that of its donors on the nearest ideal polyhedron, halved if it's chiral and its ligand isn't. A linear complex has the whole molecule's, if that is larger. Other forms, conformers and orbital degeneracy aren't counted. Solutes are at 1 mol/L, and water is the pure liquid.", "energies": "Final energies are single points by PySCF, in the def2-TZVPD basis with density fitting, in SMD's continuum of water at 25 °C, with SMD18's radii for Br and I and at least 2 Å for each metal. Elements past Kr have def2's scalar-relativistic core potentials, and there is no other relativity, no spin–orbit coupling and no counterpoise correction. The second continuum is C-PCM, with 1.2 times the van der Waals radii (1.32 Å for H, and at least 2.4 Å for metals) and no surface tensions. The values in a vacuum are on the same structures. There most ions with two or more negative charges don't bind their last electrons, which only the basis holds in.", "water": "With outer waters, a water molecule's chemical potential is the step from (H₂O)₁₂ to (H₂O)₁₃, by the means of about 16 searches of each. Without them, it's that of one molecule in the continuum, at 55.34 mol/L.", "properties": "Charges, spins and Wiberg's bond orders are of ωB97M-V's orbitals in SMD, in intrinsic atomic orbitals that are built on the free atoms' Hartree–Fock orbitals. The frontier levels are that calculation's too, where the lowest empty one is often a diffuse state, and the dipole is about the centre of mass.", "tests": "Of 464 species that were searched again with twice the starts, 13 came out over 14 kJ/mol lower with outer waters, which is 2.5 powers of ten in a constant, and 13 as much higher. The largest fall was 25 kJ/mol. Of 925 searches of outer waters on ions that had several, 1 ended over 25 kJ/mol above their middle one, or the lower of two. Such a stray is left out, but wouldn't be noticed in a complex with a ligand, which nearly always has only one. In 189 reactions with no outer waters, ωB97M-V/def2-QZVPPD was 2.9 kJ/mol from the main method on average (4.2% of their free energies' mean size). In 189 reactions with no outer waters, ωB97M-V by Psi4 was 0.9 kJ/mol from the main method on average (1.3% of their free energies' mean size).", "runs": "The runs below include those on rival forms, whose warnings needn't apply to the forms that are used."}, "results": [{"model": "with 12 outer waters", "equation": "[Ca(H₂O)₈]²⁺ + HO₂⁻ ⇌ [Ca(HO₂)(H₂O)₆]⁺ + 2 H₂O", "known_error": "Against 553 binding constants that were measured, or follow from measured constants, ωB97M-V's values with 12 outer waters were 2.5 powers of ten off on average (50% of their mean size), with a mean error of +1.8. The other methods' average misses were: PBE0-D3(BJ) 3.3, r²SCAN-D4 2.9, CCSD(T) 2.5 (on 131). Between like-charged cases that differ only in the ion or the ligand, the 2741 changes were off by 67% of their measured mean size, and 92% of the 1754 of a power of ten or more had the right sign. Within one oxidation state, the 2708 changes were off by 67% of their measured mean size, and 92% of the 1736 of a power of ten or more had the right sign. The check of ωB97M-V, whose marks were 2 powers of ten, 50% and 85%, was missed. For the 172 with a ligand that we class, like this one, as binding by two donors, the mean error was +2.3, with a standard deviation of 1.8. For the 137 with this case's charges, the mean error was +1.3, with a standard deviation of 2.0. For the 14 with this ion, the mean error was +2.7, with a standard deviation of 3.2. Too few have this ligand to give an error for those.", "scatter": "Independent searches of one solute's outer waters scatter by about 6 kJ/mol, which here is a standard deviation of about 1.4 in the value.", "log₁₀ K of binding": {"ωB97M-V": 3.9, "PBE0-D3(BJ)": 3.8, "r²SCAN-D4": 3.3}, "agreement": "The 3 methods agree in sign, and span 0.6, or 15% of ωB97M-V's value. They share the structures and the model of the water, whose errors aren't in that spread."}, {"model": "with no outer waters", "equation": "[Ca(H₂O)₉]²⁺ + HO₂⁻ ⇌ [Ca(HO₂)(H₂O)₆]⁺ + 3 H₂O", "known_error": "Against 553 binding constants that were measured, or follow from measured constants, ωB97M-V's values with no outer waters were 9.3 powers of ten off on average (185% of their mean size), with a mean error of +9.3. The other methods' average misses were: PBE0-D3(BJ) 10.0, r²SCAN-D4 10.1, LC-ωPBE-D3(BJ) 10.4, CCSD(T) 9.1 (on 188). Between like-charged cases that differ only in the ion or the ligand, the 2741 changes were off by 121% of their measured mean size, and 93% of the 1754 of a power of ten or more had the right sign. Within one oxidation state, the 2708 changes were off by 120% of their measured mean size, and 93% of the 1736 of a power of ten or more had the right sign. The check of ωB97M-V, whose marks were 2 powers of ten, 50% and 85%, was missed. For the 172 with a ligand that we class, like this one, as binding by two donors, the mean error was +9.8, with a standard deviation of 4.6. For the 137 with this case's charges, the mean error was +7.7, with a standard deviation of 4.2. For the 14 with this ion, the mean error was +9.7, with a standard deviation of 5.2. Too few have this ligand to give an error for those.", "log₁₀ K of binding": {"ωB97M-V": 10.5, "PBE0-D3(BJ)": 11.2, "r²SCAN-D4": 11.0, "LC-ωPBE-D3(BJ)": 11.5}, "agreement": "The 4 methods agree in sign, and span 1.0, or 10% of ωB97M-V's value. They share the structures and the model of the water, whose errors aren't in that spread.", "in_another_continuum": {"ωB97M-V in C-PCM": 13.2}}], "free_energy's_parts_kJ_per_mol": {"ωB97M-V energy in a vacuum": -713.8, "ωB97M-V SMD solvation": 697.5, "B3LYP-D4 nuclear motion, with spin and symmetry": -43.6, "total with no outer waters": -59.9, "ωB97M-V change to the model with outer waters": 38.0, "total with 12 outer waters": -22.0}, "species": [{"species": "[Ca(H₂O)₉]²⁺", "spin": "singlet", "coordination_number": 9, "shape": "tricapped trigonal prismatic", "bonds_to_the_centre": [{"donor": "H₂O", "B3LYP-D4_lengths_Å": [2.472, 2.479, 2.487, 2.487, 2.497, 2.512, 2.567, 2.656, 2.677], "ωB97M-V_bond_orders": [0.06, 0.06, 0.05, 0.06, 0.05, 0.05, 0.04, 0.04, 0.04]}], "ωB97M-V_charges_e": {"Ca": 1.75, "H₂O, on average": 0.03}, "most_positive_proton": {"on": "O", "ωB97M-V_charge_e": 0.421, "B3LYP-D4_bond_length_Å": 0.97}, "ωB97M-V_levels_eV": {"highest filled": -11.918, "lowest empty": 0.294}, "ωB97M-V_dipole_D": 3.21, "ωB97M-V_SMD_solvation_energy_kJ_per_mol": -825.2, "B3LYP-D4_zero_point_energy_kJ_per_mol": 558.8, "symmetry_number": 6, "searched": {"relaxations by the learned potential": 264, "constitutions ranked by DFT": 12, "forms that DFT began to relax": 6}, "other_forms": [{"form": "[Ca(H₂O)₈]²⁺", "spin": "singlet", "shape": "square antiprismatic", "donors": {"H₂O": 8}, "free_energy_above_it_with_no_outer_waters_kJ_per_mol": {"ωB97M-V": -18.5, "PBE0-D3(BJ)": -20.8, "r²SCAN-D4": -16.7, "LC-ωPBE-D3(BJ)": -23.5}}, {"form": "[Ca(H₂O)₇]²⁺", "spin": "singlet", "shape": "pentagonal bipyramidal", "donors": {"H₂O": 7}, "free_energy_above_it_with_no_outer_waters_kJ_per_mol": {"ωB97M-V": -15.8, "PBE0-D3(BJ)": -21.1, "r²SCAN-D4": -13.0, "LC-ωPBE-D3(BJ)": -25.9}}], "forms_compared_with_outer_waters": {"about": "Each is from its own search, and as DFT left it. Their free energies are by ωB97M-V and the learned potential's vibrations, and are unsure by about 10 kJ/mol. ", "forms": [{"form": "[Ca(H₂O)₈]²⁺", "spin": "singlet", "shape": "dodecahedral", "donors": {"H₂O": 8}, "free_energy_kJ_per_mol": 0}, {"form": "[Ca(H₂O)₈]²⁺", "spin": "singlet", "shape": "square antiprismatic", "donors": {"H₂O": 8}}]}, "its_clusters_with_outer_waters": [{"its_form_in_this_cluster": {"form": "[Ca(H₂O)₈]²⁺", "spin": "singlet", "shape": "dodecahedral", "donors": {"H₂O": 8}}, "hydrogen_bonds_given_to_the_outer_waters": 13, "hydrogen_bonds_taken_from_them": 6, "ωB97M-V_charge_on_them_e": 0.41, "B3LYP-D4_bonds_to_the_centre_Å": {"H₂O": [2.457, 2.47, 2.472, 2.488, 2.489, 2.501, 2.555, 2.726]}, "ωB97M-V_chemical_potential_less_that_with_no_outer_waters_kJ_per_mol": 3.6}, {"its_form_in_this_cluster": {"form": "[Ca(H₂O)₈]²⁺", "spin": "singlet", "shape": "square antiprismatic", "donors": {"H₂O": 8}}, "hydrogen_bonds_given_to_the_outer_waters": 13, "hydrogen_bonds_taken_from_them": 5, "ωB97M-V_charge_on_them_e": 0.48, "B3LYP-D4_bonds_to_the_centre_Å": {"H₂O": [2.448, 2.454, 2.456, 2.528, 2.542, 2.543, 2.567, 2.571]}, "ωB97M-V_chemical_potential_less_that_with_no_outer_waters_kJ_per_mol": 7.1}]}, {"species": "HO₂⁻", "spin": "singlet", "the_ligands'_movable_protons_are_on": {"O": 1}, "most_positive_proton": {"on": "O", "ωB97M-V_charge_e": 0.394, "B3LYP-D4_bond_length_Å": 0.971}, "ωB97M-V_most_negative_donor's_charge_e": -0.85, "ωB97M-V_levels_eV": {"highest filled": -8.121, "lowest empty": 1.699}, "ωB97M-V_dipole_D": 3.72, "ωB97M-V_SMD_solvation_energy_kJ_per_mol": -365.7, "B3LYP-D4_zero_point_energy_kJ_per_mol": 34.9, "symmetry_number": 1, "searched": {"relaxations by the learned potential": 88, "constitutions ranked by DFT": 1, "forms that DFT began to relax": 3}, "its_clusters_with_outer_waters": [{"hydrogen_bonds_given_to_the_outer_waters": 1, "hydrogen_bonds_taken_from_them": 5, "ωB97M-V_charge_on_them_e": -0.4, "ωB97M-V_chemical_potential_less_that_with_no_outer_waters_kJ_per_mol": -34.4}, {"hydrogen_bonds_given_to_the_outer_waters": 1, "hydrogen_bonds_taken_from_them": 5, "ωB97M-V_charge_on_them_e": -0.4, "ωB97M-V_chemical_potential_less_that_with_no_outer_waters_kJ_per_mol": -32.3}, {"hydrogen_bonds_given_to_the_outer_waters": 1, "hydrogen_bonds_taken_from_them": 4, "ωB97M-V_charge_on_them_e": -0.36, "ωB97M-V_chemical_potential_less_that_with_no_outer_waters_kJ_per_mol": -36.6}]}, {"species": "[Ca(HO₂)(H₂O)₆]⁺", "spin": "singlet", "coordination_number": 8, "shape": "distorted dodecahedral", "bonds_to_the_centre": [{"donor": "O of HO₂", "B3LYP-D4_lengths_Å": [2.292], "ωB97M-V_bond_orders": [0.08]}, {"donor": "OH of HO₂", "B3LYP-D4_lengths_Å": [2.463], "ωB97M-V_bond_orders": [0.04]}, {"donor": "H₂O", "B3LYP-D4_lengths_Å": [2.439, 2.468, 2.476, 2.479, 2.49, 2.494], "ωB97M-V_bond_orders": [0.06, 0.06, 0.06, 0.05, 0.05, 0.05]}], "ωB97M-V_charges_e": {"Ca": 1.75, "HO₂": -0.93, "H₂O, on average": 0.03}, "the_ligands'_movable_protons_are_on": {"O, bound to the centre": 1}, "most_positive_proton": {"on": "O", "ωB97M-V_charge_e": 0.426, "B3LYP-D4_bond_length_Å": 0.969}, "ωB97M-V_levels_eV": {"highest filled": -9.054, "lowest empty": 0.406}, "ωB97M-V_dipole_D": 13.57, "ωB97M-V_SMD_solvation_energy_kJ_per_mol": -401.0, "B3LYP-D4_zero_point_energy_kJ_per_mol": 411.7, "symmetry_number": 1, "searched": {"relaxations by the learned potential": 396, "constitutions ranked by DFT": 55, "forms that DFT began to relax": 8}, "other_forms": [{"form": "[Ca(HO₂)(H₂O)₅]⁺", "spin": "singlet", "shape": "pentagonal bipyramidal", "donors": {"OH of HO₂": 1, "O of HO₂": 1, "H₂O": 5}, "the_ligands'_movable_protons_are_on": {"O, bound to the centre": 1}, "free_energy_above_it_with_no_outer_waters_kJ_per_mol": {"ωB97M-V": -5.2, "PBE0-D3(BJ)": -9.4, "r²SCAN-D4": -3.6, "LC-ωPBE-D3(BJ)": -10.8}}, {"form": "[Ca(HO₂)(H₂O)₇]⁺", "spin": "singlet", "shape": "square antiprismatic", "donors": {"OH of HO₂": 1, "H₂O": 7}, "the_ligands'_movable_protons_are_on": {"O, bound to the centre": 1}, "free_energy_above_it_with_no_outer_waters_kJ_per_mol": {"ωB97M-V": 10.3, "PBE0-D3(BJ)": 6.3, "r²SCAN-D4": 2.8, "LC-ωPBE-D3(BJ)": 10.8}}], "B3LYP-D4_harmonic_wavenumbers_cm⁻¹": "37 48 61 70 75 83 94 98 101 106 109 117 120 127 130 132 150 160 172 174 184 188 189 212 222 240 251 252 258 271 279 347 352 368 385 394 407 412 420 868 1239 1567 1573 1578 1580 1583 1586 3741 3768 3769 3770 3771 3772 3775 3844 3845 3847 3851 3852 3854", "B3LYP-D4_atoms_Å": "Ca 0.000 0.000 0.000; O 2.169 0.527 1.040; O 2.038 -0.876 0.577; O -0.703 0.181 2.358; O -0.457 2.407 0.443; O 1.011 1.247 -1.885; O -0.853 -2.260 0.621; O -2.316 0.331 -0.689; O -0.097 -1.385 -2.053; H -0.394 -2.729 1.335; H 1.602 0.787 -2.502; H 0.242 2.940 0.851; H -1.079 1.002 2.711; H -0.286 -1.016 -2.929; H -2.848 -0.318 -1.175; H 2.813 0.910 0.420; H -1.796 -2.366 0.822; H 1.449 2.092 -1.700; H -2.956 0.885 -0.215; H -1.192 -0.533 2.796; H -0.613 -2.205 -2.004; H -0.798 2.959 -0.278", "forms_compared_with_outer_waters": {"about": "Each is from its own search, and as DFT left it. Their free energies are by ωB97M-V and the learned potential's vibrations, and are unsure by about 10 kJ/mol. ", "forms": [{"form": "[Ca(HO₂)(H₂O)₆]⁺", "spin": "singlet", "shape": "dodecahedral", "donors": {"OH of HO₂": 1, "O of HO₂": 1, "H₂O": 6}, "the_ligands'_movable_protons_are_on": {"O, bound to the centre": 1}, "free_energy_kJ_per_mol": 0}, {"form": "[Ca(HO₂)(H₂O)₇]⁺", "spin": "singlet", "shape": "dodecahedral", "donors": {"OH of HO₂": 1, "H₂O": 7}, "the_ligands'_movable_protons_are_on": {"O, bound to the centre": 1}, "free_energy_kJ_per_mol": 12}]}, "its_clusters_with_outer_waters": [{"hydrogen_bonds_given_to_the_outer_waters": 13, "hydrogen_bonds_taken_from_them": 5, "ωB97M-V_charge_on_them_e": 0.31, "B3LYP-D4_bonds_to_the_centre_Å": {"O of HO₂": [2.349], "OH of HO₂": [2.482], "H₂O": [2.39, 2.441, 2.498, 2.531, 2.534, 2.552]}, "ωB97M-V_chemical_potential_less_that_with_no_outer_waters_kJ_per_mol": -18.2}], "the_first_cluster's_B3LYP-D4_atoms_Å": "Ca 0.000 0.000 0.000; O 2.052 0.193 1.382; O 1.961 -1.099 0.682; O -0.863 0.190 2.275; O -0.153 2.501 0.378; O 1.362 1.179 -1.778; O -1.186 -2.221 0.412; O -2.207 0.479 -0.782; O 0.262 -1.436 -2.028; H -1.445 -2.391 1.343; H 2.115 0.572 -1.944; H 0.750 2.879 0.347; H -1.440 0.936 2.527; H -0.462 -1.404 -2.688; H -2.764 -0.295 -1.001; H 2.890 0.591 1.049; H -1.991 -2.276 -0.143; H 1.765 2.001 -1.422; H -2.808 1.209 -0.515; H -1.153 -0.607 2.765; H 0.374 -2.379 -1.789; H -0.625 2.933 -0.381; O -3.156 -1.986 -1.610; H -2.791 -1.725 -2.486; H -4.078 -2.238 -1.764; O -3.651 2.694 0.009; H -3.257 2.796 0.909; H -4.612 2.713 0.125; O -1.578 3.596 -1.686; H -2.436 3.355 -1.279; H -1.411 2.921 -2.381; O -2.084 2.727 2.259; H -1.286 2.804 1.677; H -2.016 3.444 2.907; O -1.832 -0.904 -3.800; H -1.510 0.031 -3.784; H -1.748 -1.201 -4.718; O 1.486 -2.745 2.678; H 1.684 -2.136 1.895; H 1.674 -3.638 2.355; O 0.595 -3.926 -0.756; H -0.079 -3.451 -0.212; H 0.142 -4.715 -1.087; O 2.457 3.268 -0.283; H 3.247 2.727 -0.050; H 2.792 4.116 -0.609; O 3.484 -0.609 -1.432; H 3.872 -1.384 -1.864; H 2.937 -0.948 -0.659; O -1.152 -2.399 3.149; H -1.505 -2.937 3.872; H -0.181 -2.607 3.077; O 4.326 1.341 0.242; H 5.204 1.292 0.649; H 4.297 0.650 -0.463; O -0.727 1.616 -3.513; H -0.419 2.004 -4.346; H 0.092 1.445 -2.985"}], "run_times": ["a search by a learned potential (OrbMol-v2, with a cheap continuum), with single points by B3LYP-D4 in C-PCM water in PySCF, 4 runs (3 to 28 atoms): 18 to 340 s each on 8 vCPUs (AMD EPYC, Intel Xeon).", "relaxation of the likeliest forms by B3LYP-D4 in C-PCM water, in PySCF, 6 runs (19 to 28 atoms): 189 to 1,302 s each on 8 vCPUs (AMD EPYC, Intel Xeon).", "a search by a learned potential (OrbMol-v2, with a cheap continuum), with single points and forces by B3LYP-D4 in C-PCM water in PySCF, 3 runs (28 atoms): 265 to 442 s each on 8 vCPUs (AMD EPYC).", "relaxation of the likeliest forms by B3LYP-D4 in C-PCM water, in PySCF, 2 runs (3 atoms): 17 to 31 s each on 4 vCPUs (AMD EPYC).", "vibrations by B3LYP-D4 in C-PCM water, in PySCF, 2 runs (3 atoms): 5 to 7 s each on 4 vCPUs (AMD EPYC).", "def2-TZVPD single points in PySCF, in four functionals in SMD water, and in ωB97M-V also in C-PCM and a vacuum, 13 runs (3 to 28 atoms): 11 to 1,006 s each on 4 vCPUs (AMD EPYC, Intel Xeon).", "vibrations by B3LYP-D4 in C-PCM water, in PySCF, 8 runs (19 to 28 atoms): 240 to 791 s each on 16 vCPUs (AMD EPYC, Intel Xeon).", "a search of outer waters by a learned potential (OrbMol-v2, with a cheap continuum), 9 runs (39 to 64 atoms): 526 to 1,670 s each on 32 vCPUs (AMD EPYC).", "relaxation with outer waters by B3LYP-D4 in C-PCM water, in PySCF, 9 runs (39 to 64 atoms): 289 to 1,506 s each on 16 vCPUs (AMD EPYC, Intel Xeon).", "def2-TZVPD single points in PySCF, in three functionals in SMD water, 6 runs (58 to 64 atoms): 701 to 1,053 s each on 32 vCPUs (AMD EPYC).", "vibrations with outer waters by B3LYP-D4 in C-PCM water, in PySCF, 12 runs (39 to 64 atoms): 663 to 3,327 s each on 32 vCPUs (AMD EPYC, Intel Xeon).", "def2-TZVPD single points in PySCF, in three functionals in SMD water, 3 runs (39 atoms): 1,070 to 1,214 s each on 8 vCPUs (AMD EPYC)."]}